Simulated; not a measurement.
{"formula": "MgPd6Pt5", "space_group": "Cmmm", "property": "electric field gradients and quadrupole couplings", "method": {"name": "r²SCAN", "program": "dft", "known_error": "In our tests on 74 crystals, 83 quadrupole couplings of various elements lay typically 10% from the measured ones, and within 25% four times in five, though small ones can be far off."}, "notes": ["Spin–orbit coupling is left out, which can move the gradients at and beside Pt. In our tests it moved some heavy elements' by next to nothing, and Bi's in Bi₂Se₃ by over half."], "caution": "Some of these results are doubtful; see the notes after them.", "values": {"sites": null}, "structure": {"cell": {"a": 3.943, "b": 11.771, "c": 7.793}, "sites": [["Mg", "2a", 0, 0, 0], ["Pd", "4l", 0, 0.5, 0.2455], ["Pd", "8n", 0, 0.1672, 0.2469], ["Pt", "2d", 0, 0, 0.5], ["Pt", "4i", 0, 0.3355, 0], ["Pt", "4j", 0, 0.3363, 0.5]], "relaxed_in": "r²SCAN", "starting_structure": "a calculated one from the Alexandria database"}, "ground_state": {"method": "r²SCAN", "program": "dft", "energy_above_hull_meV_per_atom": 31, "magnetic_order": "none"}, "notes_on_the_results": {"notes": ["The gradients are for atoms at rest. Vzz is the tensor's principal value of largest size, in 10²¹ V/m², and η its asymmetry. A site's number counts its element's sites in the structure's order. None is given as a value, since a gradient at Pt didn't settle.", "At Pt1, Vzz = −4.70 along c and η = 0.09. A coarser mesh of k-points changes it by 17%.", "At Pt2, Vzz = +2.07 along c and η = 0.07. A coarser mesh of k-points changes it by 23%.", "The gradient at Pt3 didn't settle, since its Vzz of about −1.36 changes by 0.51 on a coarser mesh of k-points.", "By Löwdin's projections, Pt1's d orbitals hold 9.01 electrons, and dxy + dx²−y² − (dxz + dyz)/2 − dz² is −0.15, with z along the axis of Vzz; Pt2's d orbitals hold 9.08 electrons, and dxy + dx²−y² − (dxz + dyz)/2 − dz² is +0.12, with z along the axis of Vzz. These counts move charge from anions to cations, so they compare only between sites with like neighbours, and to about 0.03 electron. A positive imbalance makes Vzz more positive, but uneven p orbitals, which aren't counted, often outweigh it.", "Vzz at other sites: Mg +0.48, Pd1 −4.31, Pd2 +1.70 (with η = 0.81, so of unsure sign).", "At another element's site that isn't called unsure, a coarser mesh of k-points may change the gradient by up to a quarter, or by 0.04 × 10²¹ V/m² where it is small."]}, "run_times": {"this_property": ["r²SCAN single point with electric field gradients, 2 runs (12 atoms, 800 eV cutoff): 65 s (1,024 k-points) and 83 s (540 k-points) on 16 vCPUs (Intel Xeon).", "r²SCAN single point (12 atoms, 540 k-points): 34 s on 16 vCPUs (Intel Xeon).", "Together these used 49 vCPU-minutes."]}}